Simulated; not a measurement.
{"formula": "RbSnO(AsO4)", "space_group": "Pna2_1", "property": "electric field gradients and quadrupole couplings", "method": {"name": "r²SCAN", "program": "dft", "known_error": "In our tests on 74 crystals, 83 quadrupole couplings of various elements lay typically 10% from the measured ones, and within 25% four times in five, though small ones can be far off."}, "notes": ["The gradients are for atoms at rest. Vzz is the tensor's principal value of largest size. A coupling is the size of eQVzz/h, for the isotope's tabulated quadrupole moment Q (Stone, IAEA, INDC(NDS)-0833, 2021). A site's number counts its element's sites in the structure's order.", "Spin–orbit coupling is left out, which can move the gradients at and beside Sn. In our tests it moved some heavy elements' by next to nothing, and Bi's in Bi₂Se₃ by over half.", "The remaining notes are on the crystal's structure and ground state.", "The gap in r²SCAN is typically 20 to 30% too narrow, by our tests."], "caution": "Some of these results are doubtful; see the notes after them.", "structure": {"cell": {"a": 13.639, "b": 6.812, "c": 10.98}, "sites": [["Rb", "4a", 0.1116, 0.1889, 0], ["Rb", "4a", 0.122, 0.7788, 0.2544], ["Sn", "4a", 0.1257, 0.4996, 0.5629], ["Sn", "4a", 0.2492, 0.7541, 0.8122], ["As", "4a", 0.0019, 0.6674, 0.8142], ["As", "4a", 0.1764, 0.0029, 0.5609], ["O", "4a", 0.0114, 0.4887, 0.4329], ["O", "4a", 0.0127, 0.5241, 0.6885], ["O", "4a", 0.0974, 0.1897, 0.2908], ["O", "4a", 0.0987, 0.8169, 0.8367], ["O", "4a", 0.103, 0.1964, 0.5895], ["O", "4a", 0.1034, 0.8079, 0.5325], ["O", "4a", 0.222, 0.4689, 0.4284], ["O", "4a", 0.2293, 0.5475, 0.6863], ["O", "4a", 0.2444, 0.467, 0.1768], ["O", "4a", 0.248, 0.5307, 0.9399]], "relaxed_in": "r²SCAN", "starting_structure": "a calculated one from the Materials Project"}, "values": {"sites": {"Rb1": {"Vzz_1e21_V_per_m2": -6.87, "asymmetry": 0.3, "isotope": "87Rb", "quadrupole_coupling_size_MHz": 22.2, "highest_NQR_line_MHz": 11.3}, "Rb2": {"Vzz_1e21_V_per_m2": -5.9, "asymmetry": 0.72, "isotope": "87Rb", "quadrupole_coupling_size_MHz": 19.0, "highest_NQR_line_MHz": 10.3}, "Sn1": {"Vzz_1e21_V_per_m2": 13.1, "asymmetry": 0.61}, "Sn2": {"Vzz_1e21_V_per_m2": -18.7, "asymmetry": 0.48}, "As1": {"Vzz_1e21_V_per_m2": -2.05, "asymmetry": 0.96, "Vzz_axis": "at 30° to its shortest bond (to O)", "isotope": "75As", "quadrupole_coupling_size_MHz": 15.4, "highest_NQR_line_MHz": 8.81}, "As2": {"Vzz_1e21_V_per_m2": -1.53, "asymmetry": 0.46, "Vzz_axis": "at 27° to its shortest bond (to O)", "isotope": "75As", "quadrupole_coupling_size_MHz": 11.5, "highest_NQR_line_MHz": 5.96}, "O1": {"Vzz_1e21_V_per_m2": 13.7, "asymmetry": 0.39, "isotope": "17O", "quadrupole_coupling_size_MHz": 8.51, "highest_NQR_line_MHz": 2.48}, "O2": {"Vzz_1e21_V_per_m2": 13.7, "asymmetry": 0.4, "isotope": "17O", "quadrupole_coupling_size_MHz": 8.49, "highest_NQR_line_MHz": 2.47}, "O3": {"Vzz_1e21_V_per_m2": 13.4, "asymmetry": 0.34, "isotope": "17O", "quadrupole_coupling_size_MHz": 8.29, "highest_NQR_line_MHz": 2.44}, "O4": {"Vzz_1e21_V_per_m2": 13.5, "asymmetry": 0.43, "isotope": "17O", "quadrupole_coupling_size_MHz": 8.33, "highest_NQR_line_MHz": 2.42}, "O5": {"Vzz_1e21_V_per_m2": 13.8, "asymmetry": 0.4, "isotope": "17O", "quadrupole_coupling_size_MHz": 8.53, "highest_NQR_line_MHz": 2.48}, "O6": {"Vzz_1e21_V_per_m2": 13.6, "asymmetry": 0.34, "isotope": "17O", "quadrupole_coupling_size_MHz": 8.41, "highest_NQR_line_MHz": 2.47}, "O7": {"Vzz_1e21_V_per_m2": 10.8, "asymmetry": 0.49, "isotope": "17O", "quadrupole_coupling_size_MHz": 6.66, "highest_NQR_line_MHz": 1.92}, "O8": {"Vzz_1e21_V_per_m2": 10.8, "asymmetry": 0.48, "isotope": "17O", "quadrupole_coupling_size_MHz": 6.68, "highest_NQR_line_MHz": 1.92}, "O9": {"Vzz_1e21_V_per_m2": 13.2, "asymmetry": 0.42, "isotope": "17O", "quadrupole_coupling_size_MHz": 8.17, "highest_NQR_line_MHz": 2.37}, "O10": {"Vzz_1e21_V_per_m2": 13.0, "asymmetry": 0.48, "isotope": "17O", "quadrupole_coupling_size_MHz": 8.04, "highest_NQR_line_MHz": 2.31}}}, "ground_state": {"method": "r²SCAN", "program": "dft", "energy_above_hull_meV_per_atom": 0, "magnetic_order": "none"}, "notes_on_the_results": {"notes": ["By Löwdin's projections, As1's p orbital along the axis of Vzz holds 0.67 electrons, and the two across it 0.66 each on average; As2's p orbital along the axis of Vzz holds 0.67 electrons, and the two across it 0.66 each on average. These counts move charge from anions to cations, so they compare only between sites with like neighbours, and to about 0.03 electron. In our tests an imbalance of under 0.2 electron followed the gradient poorly.", "Where the asymmetry is near 1, Vzz's sign and axis say little."]}, "run_times": {"this_property": ["r²SCAN single point with electric field gradients (64 atoms, 54 k-points): 67 s on 16 vCPUs (Intel Xeon).", "r²SCAN single point (64 atoms, 54 k-points): 70 s on 16 vCPUs (AMD EPYC).", "Together these used 37 vCPU-minutes."]}}